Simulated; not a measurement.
{"formula": "NiSi64", "space_group": "P-43m", "property": "Seebeck coefficient against doping and temperature", "of": {"carriers": "holes"}, "method": {"name": "Boltzmann equation at a constant relaxation time, on r²SCAN's bands with spin–orbit coupling", "program": "The DFT code and BoltzTraP2 26.3.1", "known_error": "In our tests on 18 doped crystals with gaps under 1 eV in r²SCAN, it missed 76 measured coefficients by 24 μV/K in the median, and nine in ten by under 100. Our checks add no k-points between the lines that a note describes, so a value can occasionally be off by several times what they show, above all where many bands cross near an edge, as in a supercell."}, "notes": ["But for a few atoms, the crystal's cell is nearly 32 copies of a smaller one. The smaller cell's bands and phonon branches are folded into this one's zone, so a gap may be direct, or a state or mode lie at Γ, only by that folding.", "In an intermetallic compound of a transition metal, HSE06 can make the gap far too wide.", "Each mass is that of one parabolic band with as many holes and the same conductivity or Seebeck coefficient. Those are of the holes alone, and count the undoped crystal's own among them.", "While one sign of carrier conducts, the coefficient depends on how the relaxation time changes with energy, and not on its length. The second set of values has scattering in proportion to the density of states, which in doped crystals missed measurements by more, nearly always falling short, and sometimes had the wrong sign.", "The highest power factor is sought among the dopings of 10¹⁷ to 10²¹ per cm³ that give the coefficient the carriers' own sign, and leave the Fermi level within 0.5 eV of the gap.", "Doping only moves the Fermi level in the static crystal's bands, which is crude at 10²¹ per cm³. Phonon drag and polarons are left out, and whether the crystal can be so doped or so heated isn't calculated.", "The remaining notes are on the crystal's structure and ground state.", "In an intermetallic compound, boride, carbide or silicide of a transition metal, the gap in r²SCAN can be too wide as well as too narrow."], "caution": "Some of these results are doubtful; see the notes after them.", "values": {"net_doping_per_cm3": [1e+18, 1e+19, 1e+20, 1e+21], "seebeck_coefficient_microvolt_per_K": {"300 K": [588, 390, 196, 6], "600 K": [469, 442, 246, 52], "900 K": [-15, 274, 279, 93]}, "seebeck_coefficient_with_scattering_by_density_of_states_microvolt_per_K": {"300 K": [543, 347, 165, -18], "600 K": [-77, 397, 220, 21], "900 K": [-253, -74, 238, 64]}, "conductivity_over_relaxation_time_1e18_per_ohm_m_s": {"300 K": [0.061, 0.61, 5.9, 34], "600 K": [0.06, 0.47, 4.5, 27], "900 K": [0.4, 0.51, 3.4, 23]}, "undoped_seebeck_coefficient_microvolt_per_K": {"300 K": 4, "600 K": -13, "900 K": -58}, "undoped_seebeck_coefficient_with_scattering_by_density_of_states_microvolt_per_K": {"300 K": -831, "600 K": -394, "900 K": -262}, "undoped_conductivity_over_relaxation_time_1e18_per_ohm_m_s": {"300 K": 7.2e-05, "600 K": 0.04, "900 K": 0.4}, "undoped_carriers_of_each_sign_per_cm3": {"300 K": 540000000000000.0, "600 K": 3.8e+17, "900 K": 4.7e+18}, "fermi_level_below_the_valence_band_top_eV": {"300 K": [-0.11, -0.05, 0.02, 0.16], "600 K": [-0.28, -0.16, -0.04, 0.14], "900 K": [-0.34, -0.28, -0.11, 0.12]}, "conductivity_mass_in_electron_masses": {"300 K": [0.46, 0.46, 0.48, 0.83], "600 K": [0.6, 0.61, 0.63, 1.0], "900 K": [0.81, 0.81, 0.84, 1.2]}, "seebeck_mass_in_electron_masses": {"300 K": [2.1, 2.1, 2.0, null], "600 K": [1.6, 1.6, 1.5, 0.89], "900 K": [1.4, 1.4, 1.4, 1.1]}, "highest_power_factor_over_relaxation_time_1e10_W_per_m_K2_s": {"300 K": 23, "600 K": 30, "900 K": 33}, "doping_at_that_power_factor_per_cm3": {"300 K": 1e+20, "600 K": 2e+20, "900 K": 3e+20}, "seebeck_coefficient_at_that_power_factor_microvolt_per_K": {"300 K": 171, "600 K": 190, "900 K": 190}, "gap_of_these_bands_eV": 0.54}, "structure": {"cell": {"a": 10.888}, "sites": [["Ni", "1a", 0, 0, 0], ["Si", "4e", 0.1268, 0.1268, 0.1268], ["Si", "4e", 0.2513, 0.2513, 0.2513], ["Si", "4e", 0.625, 0.625, 0.625], ["Si", "4e", 0.7499, 0.7499, 0.7499], ["Si", "6f", 0.2493, 0, 0], ["Si", "6g", 0.2501, 0.5, 0.5], ["Si", "12h", 0.2496, 0.5, 0], ["Si", "12i", 0.125, 0.125, 0.6256], ["Si", "12i", 0.3753, 0.3753, 0.1247]], "relaxed_in": "r²SCAN", "starting_structure": "a calculated one from the Open Quantum Materials Database"}, "ground_state": {"method": "r²SCAN", "program": "dft", "energy_above_hull_meV_per_atom": 30, "magnetic_order": "none"}, "notes_on_the_results": {"notes": ["The undoped crystal's own electrons and holes change the coefficient by 10 μV/K or more up to 10¹⁸ per cm³ at 600 K and up to 10¹⁹ at 900 K, and the second set's often at heavier doping and lower temperature too. Those values, of which some even have their sign reversed, hang on the gap, and on giving electrons and holes the same relaxation time.", "The bands have a gap of 0.54 eV, against a gap of 0.54 eV without spin–orbit coupling.", "Within 0.3 eV of their top, the valence bands have maxima at M (3 valleys), at Γ (one valley, shared by 2 bands), at Γ (one valley, 0.04 eV lower), at Γ (one valley, 0.22 eV lower) and further off at other points. Valleys with a barrier of under 15 meV between them count as one. Where two bands cross, the interpolation can make the crossing look like a valley.", "The sums count the calculated bands' states within 1.2 eV of the band edges, with BoltzTraP2's limit on the Fermi function's argument (fd._FD_XMAX) set to 60. For the second set, our script finds the mean squared velocity at each energy in bins of 0.005 meV, on up to eight randomly shifted k-meshes.", "BoltzTraP2 interpolated the bands from 342 k-points that symmetry leaves distinct, and misses further points near the edges by about 1 meV. The crystal's lattice planes lie up to 10.9 Å apart, so each k-point near a band edge was put on a line of 16 across the zone, at right angles to those planes. As a check, the sums were repeated with lines of half as many, with other random shifts. That changes the given tables of Seebeck coefficients and conductivities by 2% or less, with a coefficient's size taken as at least 86 μV/K and at most 500. A Seebeck mass is also null where the coefficient is under 10 μV/K in size.", "The undoped values hang on the gap, and the coefficient above all on the assumption that electrons and holes have the same relaxation time. At 300 K the two sets disagree even in its sign, so the bands alone don't settle it. At 300 K they hold only for a perfect crystal, since a real one's defects can outnumber so few carriers."]}, "run_times": {"this_property": ["r²SCAN+SOC single point with band energies, 4 runs (65 atoms, 3×3×3 k-mesh): from 1.9 min (bands at 6 k-points) to 8.3 min (bands at 37 k-points) on 16 vCPUs (Intel Xeon), summing to 23 min.", "r²SCAN+SOC single point with band energies, 2 runs (65 atoms, 3×3×3 k-mesh): 38 min (bands at 111 k-points) and 41 min (bands at 112 k-points) on 16 vCPUs (Intel Xeon).", "BoltzTraP2, band interpolation and Boltzmann transport, 2 runs (65 atoms, 70 bands): 33 s (292 irreducible k-points) and 34 s (342 irreducible k-points) on 4 vCPUs (AMD EPYC).", "BoltzTraP2, band interpolation and search for valleys (65 atoms, 70 bands, 125 irreducible k-points): 4 s on 4 vCPUs (AMD EPYC).", "Together these used 27 vCPU-hours."]}}